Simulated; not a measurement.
{"formula": "TaPdTe2", "space_group": "P2_1/c", "property": "plasma frequency and Fermi velocity", "method": {"name": "r²SCAN+rVV10", "program": "The DFT code and BoltzTraP2 26.3.1", "known_error": "In our tests on 28 metals, its plasma frequencies missed the measured ones by 13% in the median and were mostly too high, most of all in the magnets Fe and FeSn, at 1.7 and 2.6 times the measured."}, "notes": ["BoltzTraP2 interpolated the bands from 2856 irreducible k-points. The sums over the Fermi surface are at 300 K, without spin–orbit coupling. The plasma frequency is Drude's, unscreened. All electrons are taken to have one mean free path λ, which isn't calculated. Correlations that make electrons heavier are left out."], "values": {"plasma_frequency_eV": 1.78, "rms_fermi_velocity_1e5_m_per_s": 2.97, "resistivity_times_mean_free_path_1e-16_ohm_m2": 49.9, "lowest_plasma_frequency_eV": 1.05, "highest_plasma_frequency_eV": 2.59, "resistivity_times_mean_free_path_along_best_axis_1e-16_ohm_m2": 26.3, "resistivity_times_mean_free_path_along_worst_axis_1e-16_ohm_m2": 103}, "structure": {"cell": {"a": 8.401, "b": 6.339, "c": 8.339, "beta": 118.31}, "sites": [["Pd", "4e", 0.1277, 0.145, 0.0588], ["Ta", "4e", 0.0196, 0.519, 0.8054], ["Te", "4e", 0.2234, 0.7278, 0.137], ["Te", "4e", 0.3253, 0.2389, 0.4074]], "relaxed_in": "r²SCAN+rVV10", "starting_structure": "a calculated one from the Alexandria database"}, "ground_state": {"method": "r²SCAN+rVV10", "program": "dft", "energy_above_hull_meV_per_atom": 51, "magnetic_order": "none"}, "notes_on_the_results": {"notes": ["The plasma frequency is 2.59 eV along b, 1.30 at 9° from the normal to the ab plane and 1.05 at 9° from a, with a root mean square of 1.78. On their own k-mesh, these sums have 0.34 states per eV and atom at the Fermi level.", "The resistivity times λ is 26.3 × 10⁻¹⁶ Ω m² along b, 80.1 at 2° from the normal to the ab plane and 103 at 2° from a, with a harmonic mean of 49.9."]}, "run_times": {"this_property": ["r²SCAN+rVV10 single point with band energies, 12 runs (16 atoms, 120 k-points): from 25 s (bands at 65 k-points) to 3.2 min (bands at 952 k-points) on 16 vCPUs, summing to 15 min.", "BoltzTraP2, band interpolation and Boltzmann transport, 5 runs (16 atoms, 5 bands): from 2 s (65 irreducible k-points) to 41 s (2,856 irreducible k-points) on 4 vCPUs (AMD EPYC), summing to 53 s.", "Together these used 4.2 vCPU-hours."]}}